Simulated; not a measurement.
{"title": "F• breaking the last Sn–Si back bond of (*Si)SnF₃, from the Sn side, on Si(100)-(2×1), with one F on each dimer atom (after 2 F₂)", "sort": "a radical's attack on the last back bond", "process": "chemical etching, by neutral molecules or atoms in a vacuum, with no ions, light or solvent", "equation": "(*Si)SnF₃ + F(g) → *Si• + SnF₄(g)", "notation": "A star marks an atom that is bound to the rest of the solid, a dot a dangling bond, and (g) one molecule or atom in the gas.", "surface": "Si(100)-(2×1), with one F on each dimer atom. Sn took the place of the reacting Si atom. The surface had already been through (*Si)₂(*SiF)SnF + F₂(g) → (*Si)₂SnF₂ + *SiF₂. Then came (*Si)₂SnF₂ + F₂(g) → (*Si)SnF₃ + *SiF. Each earlier step gave the lowest such product that a search found, whatever its barrier.", "molecules": ["F, fluorine atom"], "series": [{"series": "A radical breaks one of a surface atom's bonds (the etchant: F; the surface: Si(100)-(2×1), with one F on each dimer atom; the site: 1; the bond: to *Si (a back bond); the atom's end groups: F₃; the atom's bonds to the solid: 1; the atom that the radical attacks: the reacting one; the earlier steps: 2 × F₂)", "what_changes": "the reacting element", "here": "Sn"}, {"series": "A radical breaks one of a surface atom's bonds (the etchant: F; the surface: Si(100)-(2×1), with one F on each dimer atom; the site: 1; the atom's end groups at first: F; the atom that the radical attacks: the reacting one; the reacting element: Sn; the kind of bond: one to the solid; the earlier steps' gas: F₂)", "what_changes": "the number of earlier steps on that atom, and where an atom has unlike bonds the one that breaks", "here": "2, (*Si)SnF₃, bond to *Si (a back bond)"}, {"series": "A radical breaks one of a surface atom's bonds (the etchant: X; the surface: Si(100)-(2×1), with one X on each dimer atom; the site: 1; the bond: to *Si (a back bond); the atom's end groups: X₃; the atom's bonds to the solid: 1; the atom that the radical attacks: the reacting one; the earlier steps: 2 × X₂; the reacting element: Sn)", "what_changes": "the halogen X", "here": "F"}], "method": {"slab": "The slab was cut from the bulk crystal, with 7 atomic layers and an H-capped back. The lowest 2 layers and their H are held. For this record DFT relaxed all but the 32 held atoms of the slab's 84 (SnSi₅₅H₁₆F₁₂), in a periodic cell of 10.87 by 10.87 Å at 90° (1.18 nm²) that is 25 Å high.", "dft": "Plane-wave PAW DFT, with a cutoff of 570 eV (around which the plane waves fade out), a 2×2 mesh of k-points shifted from Γ by 0.5 and 0.5 of a step, Gaussian smearing of 0.01 eV and a dipole correction. Each gas is one molecule in a box, at the same cutoff. Structures were converged on r²SCAN+rVV10's own forces, to 0.03 eV/Å unless a doubt says otherwise, by our optimiser, in which a learned potential only chooses the next point. Each energy is then a single point with a search for lower electronic states, magnetic ones included. The values in HSE06-D3(BJ), rev-vdW-DF2 and RPBE are such single points on r²SCAN+rVV10's structures, and not those methods' own minima or saddles. RPBE has no dispersion term, so can put a state that dispersion binds, as it does a large adsorbed molecule, far too high.", "search": "Paths were searched with the potential PET-MAD (PET-MAD-S 1.6, learned from r²SCAN without spin), with D3(BJ) added. From 1 choice of reacting atoms it relaxed 100 poses with the bonds half made, tried to climb from 6 of them to saddles, and drove the bonds from 10 other starts, and found 5 paths, repeats included. 2 of the lowest paths were then tried in DFT. A path, or another reaction altogether, may exist. Beside those counts, a second search from 25 new starts, with another learned potential, offered DFT no further path. Paths that begin after some other reaction were refused. The lowest product was also sought by a second search, from new starts. In a further try DFT led the etchant to the bond along 5 open lines, which PET-MAD had helped to choose. On a line, one of the etchant's atoms was held near points 0.2 Å apart while the rest relaxed roughly, and was then let go. Saddles were sought freely from the humps of any line that ended as asked. Of 5 starts, none gave the step's new bonds with no other change, and 5 took the etchant to another atom or bond.", "zero_point_terms": "They are harmonic, from the vibrations of 11 atoms at and around the reacting bonds, with all the others held.", "warnings": "The optimiser's points go through the program's interface for dynamics, which can warn of a trajectory's energy whenever the search jumps to an unrelated structure. A real change of electronic state at a given structure shows against its single point, and is then listed as a doubt."}, "known_errors": ["For five abstractions of H from silanes and germane by H or Br atoms in the gas, whose measured activation energies are 0.03 to 0.22 eV, r²SCAN+rVV10 and HSE06-D3(BJ) gave no barrier, and CCSD(T) on r²SCAN+rVV10's paths was 67% too low, so all missed our mark. The highest step of one atom's removal didn't predict the measured activation energies of eight whole etches of Si and SiO₂, and missed our mark. Three of those, all by halogens or their atoms, had a stage for which no path to a stable product was found, and the other five were off by 0.8 eV on average (about 80%).", "In a random 44 steps with a whole barrier, a harder search from another seed moved that by a mean 0.04 eV (3%), and lowered no highest saddle by over 0.05 eV, but in two it found only a barrier 0.3 or 0.5 eV (5 or 48%) higher. Of eight with a partial or stray path, it lowered one by 1.05 eV (75% of those barriers' mean). Of 11 with no barrier, it gave a saddle in one. ", "Energies are electronic ones, extrapolated to no smearing, with no zero-point, thermal or entropy terms and no spin–orbit coupling. They hold for this slab and coverage, and the slab's size wasn't varied for this case.", "A surface that earlier steps prepared may not be in its lowest form. ", "So the lack of a path doesn't show that this step is hard.", "The earlier steps leave the group in a pit, where its neighbours' new atoms can press on it, and its leaving relieves that strain. "], "doubts": ["Semilocal DFT spreads an unpaired electron too widely, which usually lowers a radical's barriers, and can remove them.", "Some of these results are doubtful; see the notes after them."], "reacting_bonds": {"mechanism_searched": "The radical binds to the reacting Sn atom, and the bond parts. An attack on the bond's other atom is another step.", "where_the_product's_search_began": "directly", "bonds_to_form": ["Sn49–F85"], "bonds_to_break": ["Sn49–Si41"]}, "outcome": "No path for this step was found, so the barrier is unknown. The search ended thus: “The etchant had already reacted where the path began.” The product is the lowest that a separate search with the potential found, relaxed by DFT.", "values": [{"quantity": "barrier", "definition": "No path was found.", "eV": null}, {"quantity": "reaction energy", "definition": "The energy of the products apart less that of the reactants apart. It's negative where the step releases energy.", "eV": {"r²SCAN+rVV10": -2.1, "HSE06-D3(BJ)": -2.05, "rev-vdW-DF2": -2.45, "RPBE": -3.35}, "agreement": "The slab's 3 methods with dispersion agree on the sign, and span 0.40 eV, or 19% of r²SCAN+rVV10's value. RPBE, without dispersion, has the same sign as r²SCAN+rVV10.", "zero_point_term_to_add_eV": {"r²SCAN+rVV10": 0.02}}], "states": {"about": "All of these are r²SCAN+rVV10's, unless a key names another method. An atom's number is its place in the cell, and a bonded neighbour is any atom within about 1.3 times the sum of the covalent radii, which at a saddle can be a mere contact. Bader's charges are left out where their basins were doubtful, and on a slab with covalent bonds between like atoms, where their signs can mislead. Löwdin's are on another scale, and are too positive by the electrons that their orbitals miss, as their mean shows. Atoms' moments are Hirshfeld's. A slab's gap and edges are those of the whole thin slab at its k-points, surface states and underside included, so they aren't the material's own. Those points omit Γ, so they can overstate even the slab's gap, and serve only to compare states. Where a molecule has no bound empty level, its LUMO is a state of its box. The dipole is the whole cell's, and is positive where its positive end is on top.", "in_order": [{"state": "the surface before the step", "is": "a minimum", "lengths_Å": {"Sn49–Si41": 2.57}, "bonded_neighbours_Å": {"Si41": "Si50 2.34, Si37 2.34, Si34 2.36, Sn49 2.57", "Sn49": "F81 1.89, F73 1.95, F83 1.96, F84 2.42, Si41 2.57"}, "loewdin_charges_e": {"Si41": -0.09, "Sn49": 1.66, "mean of all atoms": 0.04}, "gap_eV": {"r²SCAN+rVV10": 1.62, "HSE06-D3(BJ)": 2.08}, "band_edges_from_the_vacuum_eV": {"r²SCAN+rVV10": {"highest_filled": -7.14, "lowest_empty": -5.52}, "HSE06-D3(BJ)": {"highest_filled": -7.53, "lowest_empty": -5.45}}, "dipole_e_Å": -1.25}, {"state": "the arriving gas", "is": "an atom of F", "bonded_neighbours_Å": {"F85": "none"}, "loewdin_charges_e": {"F85": 0.0, "mean of all atoms": 0.0}, "moments_muB": {"molecule": 1.0, "F85": 1.0}}, {"state": "the surface after the step", "is": "a minimum", "bonded_neighbours_Å": {"Si41": "Si37 2.32, Si50 2.33, Si34 2.34"}, "loewdin_charges_e": {"Si41": 0.04, "mean of all atoms": 0.05}, "moments_muB": {"cell": 1.0, "Si41": 0.53}, "gap_eV": {"r²SCAN+rVV10": 0.93, "HSE06-D3(BJ)": 1.27}, "band_edges_from_the_vacuum_eV": {"r²SCAN+rVV10": {"highest_filled": -6.42, "lowest_empty": -5.49}, "HSE06-D3(BJ)": {"highest_filled": -6.69, "lowest_empty": -5.42}}, "dipole_e_Å": -0.96}, {"state": "the leaving gas", "is": "a molecule of SnF₄", "lengths_Å": {"Sn49–F85": 1.88}, "bonded_neighbours_Å": {"Sn49": "F83 1.88, F85 1.88, F73 1.88, F81 1.88", "F85": "Sn49 1.88"}, "loewdin_charges_e": {"Sn49": 2.23, "F85": -0.51, "mean of all atoms": 0.04}, "homo_lumo_gap_eV": {"r²SCAN+rVV10": 6.39, "HSE06-D3(BJ)": 7.95}}]}, "structures": {"about": "Positions in Å of the reacting groups and the atoms that hold them, with the vacuum along +z. The minima and saddles are r²SCAN+rVV10's. The slab is periodic in its plane, so two bonded atoms may be printed a cell apart.", "the surface before the step": "Si34 2.72 8.24 12.45; Si37 5.38 5.36 12.32; Si41 4.27 6.93 13.66; Sn49 2.85 6.57 15.77; Si50 6.07 7.74 14.91; F73 2.58 8.47 16.10; F81 2.99 5.77 17.47; F83 0.95 6.28 15.37; F84 2.57 4.45 14.63", "the surface after the step": "Si34 2.72 8.17 12.45; Si37 5.41 5.42 12.29; Si41 4.21 6.84 13.68; Si50 5.96 7.66 14.97; F84 2.23 4.92 14.72"}, "notes_on_the_results": {"doubts": ["One of the potential's lowest adsorbed complexes reacted as DFT relaxed it, by this step or another, so there may be a way with no barrier."]}, "run_times": ["r²SCAN+rVV10 relaxation, with the learned potential PET-MAD choosing the steps, 13 runs (80 to 85 atoms): 42 to 2,213 s each on 16 vCPUs (AMD EPYC, Intel Xeon).", "r²SCAN+rVV10 single point, with a search for lower electronic states, 15 runs (80 to 85 atoms): 54 to 673 s each on 16 vCPUs (AMD EPYC, Intel Xeon, Intel Xeon 6975P-C).", "search for the lowest product with the learned potential PET-MAD and D3(BJ), 3 runs (82 to 85 atoms): 97 to 232 s each on 16 vCPUs (AMD EPYC, Intel Xeon).", "r²SCAN+rVV10 relaxation of a molecule in the DFT code, with the learned potential PET-MAD choosing the steps, 4 runs (1 to 5 atoms): 16 to 80 s each on 8 vCPUs (AMD EPYC, Intel Xeon).", "r²SCAN+rVV10 single point of a molecule in the DFT code, with a search for lower electronic states, 4 runs (1 to 5 atoms): 18 to 75 s each on 8 vCPUs (AMD EPYC, Intel Xeon).", "relaxations with the learned potential PET-MAD and D3(BJ) (84 atoms): 243 s on 8 vCPUs (AMD EPYC).", "search for the step's paths with the learned potential PET-MAD and D3(BJ), 2 runs (85 atoms): 1,688 to 1,858 s each on 16 vCPUs (AMD EPYC).", "starts for a second search with the learned potential PET-MAD and D3(BJ), 2 runs (85 atoms): 175 to 338 s each on 8 vCPUs (AMD EPYC).", "searches for saddles and their ends with a learned potential, and not DFT, 2 runs (85 atoms): 43 to 50 s each on one shared H100.", "r²SCAN+rVV10 search for saddles and their ends in the DFT code, with the learned potential PET-MAD choosing the steps, 2 runs (85 atoms): 2,608 to 3,676 s each on 16 vCPUs (Intel Xeon).", "first guesses at the step's saddles with the learned potential PET-MAD and D3(BJ) (85 atoms): 268 s on 16 vCPUs (AMD EPYC).", "relaxations with a learned potential, and not DFT (80 atoms): 10 s on one shared H100.", "checks of the proposed structures with the learned potential PET-MAD and D3(BJ) (85 atoms): 49 s on 8 vCPUs (AMD EPYC).", "rev-vdW-DF2 single point of a molecule in the DFT code, with a search for lower electronic states, 2 runs (1 to 5 atoms): 17 to 22 s each on 8 vCPUs (AMD EPYC, AMD EPYC 9755).", "RPBE single point of a molecule in the DFT code, with a search for lower electronic states, 2 runs (1 to 5 atoms): 8 to 19 s each on 8 vCPUs (AMD EPYC, Intel Xeon).", "HSE06-D3(BJ) single point of a molecule in the DFT code, with a search for lower electronic states, 2 runs (1 to 5 atoms): 10 to 32 s each on 8 vCPUs (AMD EPYC, AMD EPYC 9755).", "rev-vdW-DF2 single point, with a search for lower electronic states, 3 runs (80 to 85 atoms): 93 to 112 s each on 16 vCPUs (AMD EPYC, Intel Xeon, Intel Xeon 6975P-C).", "RPBE single point, with a search for lower electronic states, 3 runs (80 to 85 atoms): 53 to 429 s each on 16 vCPUs (AMD EPYC, Intel Xeon).", "HSE06-D3(BJ) single point, with a search for lower electronic states, 3 runs (80 to 85 atoms): 15 to 25 s each on one H100.", "r²SCAN+rVV10 force constants by finite differences in the DFT code, 4 runs (80 to 85 atoms): 853 to 2,012 s each on 16 vCPUs (AMD EPYC 9755, Intel Xeon 6975P-C).", "r²SCAN+rVV10 force constants by finite differences in the DFT code, 2 runs (1 to 5 atoms): 24 to 169 s each on 8 vCPUs (AMD EPYC, AMD EPYC 9755).", "search for open lines to the bond with the learned potential PET-MAD and D3(BJ) (85 atoms): 673 s on 16 vCPUs (AMD EPYC).", "r²SCAN+rVV10 search for a direct attack in the DFT code, with the learned potential PET-MAD choosing the steps, 5 runs (85 atoms): 2,106 to 5,139 s each on 16 vCPUs (AMD EPYC, Intel Xeon)."]}